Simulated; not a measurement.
{"formula": "LaMgRu", "space_group": "C2/m", "property": "Bader charges", "method": {"name": "r²SCAN, with Bader's analysis of the density", "program": "our DFT code", "known_error": "In our tests on over 100 crystals, our DFT code's and VASP's mean charges of an element differed by 0.01 e in the median, and by about 0.3 e at most, in perchlorates, where our DFT code's match a calculation with all the electrons."}, "notes": ["A Bader charge is not an oxidation state: in a salt it's usually smaller, and in an alloy it also counts how the atoms share the space.", "Our own script averages the atoms' charges, and gives any maximum of the density on a bond between two like atoms of a non-metal or metalloid to those atoms.", "Electrons between the atoms, as in an electride, count as an atom's unless the density has a maximum there."], "structure": {"cell": {"a": 10.138, "b": 4.629, "c": 7.233, "beta": 124.89}, "sites": [["La", "4i", 0.091, 0, 0.3261], ["Mg", "4i", 0.3021, 0, 0.9245], ["Ru", "4i", 0.3506, 0, 0.3511]], "relaxed_in": "r²SCAN", "starting_structure": "a calculated one from the Alexandria database"}, "values": {"mean_charges_e": {"La": 1.06, "Mg": 1.09, "Ru": -2.14}, "mean_basin_volumes_Å3": {"La": 24.5, "Mg": 11.6, "Ru": 33.5}}, "ground_state": {"method": "r²SCAN", "program": "our DFT code", "energy_above_hull_meV_per_atom": 42, "magnetic_order": "none"}, "notes_on_the_results": {"notes": ["The remaining notes are on the crystal's structure and ground state.", "The crystal lies 42 meV per atom above another structure of this formula, one from OQMD in space group Cmce."]}, "run_times": {"this_property": ["Our DFT code, r²SCAN single point with Bader charges (6 atoms, 672 k-points): 31 s on 4 vCPUs (AMD EPYC)."]}}